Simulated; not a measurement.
{"formula": "BaZrWO6", "space_group": "P-31c", "property": "refractive index and optical absorption", "method": {"name": "r²SCAN by independent particles, moved to HSE06's gap, without excitons, local fields, phonons or spin–orbit coupling", "program": "dft", "known_error": "In our tests on 54 crystals with direct gaps over 1.2 eV, it missed the refractive index measured below the gap by 3% on average, while Abbe numbers were about a quarter too high, and absorption near the edge was often only half the measured."}, "notes": ["If p, d or f levels of W form a band edge, spin–orbit coupling mixes them, which can brighten a weak or forbidden transition, though not one that parity forbids.", "The onsets share the error of HSE06's gap. In our tests on 35 oxides of early transition metals to which it gave over 4 eV, HSE06's gap was always wider than the measured one, mostly an edge of absorption, by 1.0 eV on average.", "The remaining notes are on the crystal's structure and ground state.", "In a wide-gap oxide of Ti, V, Nb, Ta, Mo or W, the gap in r²SCAN is typically 0 to 15% below the measured edge of absorption, by our tests."], "caution": "Some of these results are doubtful; see the notes after them.", "values": {"refractive_index_at_long_wavelengths": 1.97, "electronic_permittivity": 3.89, "refractive_index_at_589_nm": 2.02, "refractive_index_at_589_nm_by_polarisation": {"across c": 2.04, "along c": 1.97}, "birefringence_at_long_wavelengths": 0.071, "birefringence_at_589_nm": 0.078, "abbe_number": 30, "onset_of_direct_absorption_at_1_per_μm_eV": 5.21, "onset_above_band_gap_eV": 0.29, "onset_of_direct_absorption_at_10_per_μm_eV": 5.39, "direct_absorption_at_589_nm_per_μm": 0, "efficiency_of_an_ideal_solar_cell_0.5_μm_thick_by_direct_absorption_percent": 0.0}, "structure": {"cell": {"a": 5.416, "c": 11.268}, "sites": [["Ba", "2b", 0, 0, 0], ["Zr", "2c", "1/3", "2/3", 0.25], ["W", "2d", "2/3", "1/3", 0.25], ["O", "12i", 0.0226, 0.4018, 0.6517]], "relaxed_in": "r²SCAN", "starting_structure": "a calculated one from the Alexandria database"}, "ground_state": {"method": "r²SCAN", "program": "dft", "energy_above_hull_meV_per_atom": 91, "magnetic_order": "none"}, "notes_on_the_results": {"notes": ["Every transition is moved up by 1.07 eV, which makes the least direct gap 4.91 eV, as in HSE06. That is also its band gap.", "The transition across r²SCAN's least direct gap, at Γ, is weak: its Kane energy 2|p|²/m is 0.08 eV, as a mean over polarisations (0.00 across c and 0.23 along c). The first transition at that point whose mean Kane energy is 1 eV or more lies 0.65 eV higher.", "The polarisations' onsets lie close together: their spread, from where one reaches 1 per μm to where all do, is 0.05 eV.", "Up to 12 eV, the mean ε₂, smoothed, has peaks of 6.5 at 6.2 eV, 4.0 at 8.0 eV, 3.6 at 9.2 eV and 5.2 at 11.3 eV.", "Spin–orbit coupling, which is left out, narrows the least direct gap by 0.08 eV, and may move the onsets by as much."]}, "run_times": {"this_property": ["HSE06 single point with band energies (18 atoms, 32 k-points, bands at 3 k-points): 27 s on 16 vCPUs (AMD EPYC).", "r²SCAN single point with independent-particle optics, 2 runs (18 atoms, 75 k-points): 17 s (1 k-point for the optics, 64 empty bands) and 11 min (89 empty bands) on 4 vCPUs (AMD EPYC).", "Together these used 54 vCPU-minutes."]}}